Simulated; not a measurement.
{"formula": "MnCo2", "space_group": "I4/mmm", "property": "electric field gradients and quadrupole couplings", "method": {"name": "r²SCAN", "program": "dft", "known_error": "In our tests on 74 crystals, none a known magnet or with a U, 83 quadrupole couplings lay typically 10% from the measured ones, but small ones can be far off, and in four salts with nearly degenerate d orbitals Fe's Mössbauer splittings were mostly 1.6 to 3 times too large."}, "notes": ["The gradients are for atoms at rest. Vzz is the tensor's principal value of largest size. A coupling is the size of eQVzz/h, for the isotope's tabulated quadrupole moment Q (Stone, IAEA, INDC(NDS)-0833, 2021).", "The gradients are those of the magnetic state, whose order, uneven filling of the orbitals or slight distortion can give a site a gradient or an asymmetry that the structure's symmetry forbids. Where it makes a site's atoms differ, the largest is given. An NQR line leaves out the hyperfine field of that order, which would split it.", "The remaining notes are on the crystal's structure and ground state.", "r²SCAN puts the magnetic metals Cr, Fe and Co too low in energy beside many of their compounds, so one that has been made can seem unstable, most of all where that element is among its competing phases.", "r²SCAN can give a metal moments that are too large, or that the real one lacks, and can choose the wrong order.", "r²SCAN's large moments on Mn made several metals' volumes over 5% too large in our tests."], "caution": "Some of these results are doubtful; see the notes after them.", "structure": {"cell": {"a": 2.853, "c": 8.674}, "sites": [["Mn", "2a", 0, 0, 0], ["Co", "4e", 0, 0, 0.3243]], "relaxed_in": "r²SCAN", "starting_structure": "a calculated one from the Alexandria database"}, "values": {"sites": {"Mn": {"Vzz_1e21_V_per_m2": 0.2, "asymmetry": 0.0, "isotope": "55Mn", "quadrupole_coupling_size_MHz": 1.58, "highest_NQR_line_MHz": 0.473}, "Co": {"Vzz_1e21_V_per_m2": -1.21, "asymmetry": 0.0, "Vzz_axis": "along c", "isotope": "59Co", "quadrupole_coupling_size_MHz": 12.3, "highest_NQR_line_MHz": 2.63}}}, "ground_state": {"method": "r²SCAN", "program": "dft", "energy_above_hull_meV_per_atom": 13, "magnetic_order": "ferromagnetic"}, "notes_on_the_results": {"notes": ["By Löwdin's projections, Co's d orbitals hold 7.75 electrons, and dxy + dx²−y² − (dxz + dyz)/2 − dz² is −0.06, with z along the axis of Vzz. These counts move charge from anions to cations, so they compare only between sites with like neighbours, and to about 0.03 electron. A positive imbalance makes Vzz more positive, but uneven p orbitals, which aren't counted, often outweigh it.", "At Mn, a coarser mesh of k-points may change the gradient by up to a quarter, or by 0.04 × 10²¹ V/m² where it is small.", "The remaining notes are on the crystal's structure and ground state.", "The crystal's relaxation moved far from the starting structure.", "The crystal lies 13 meV per atom above another structure of this formula, one from our own calculations in space group Cmmm."]}, "run_times": {"this_property": ["r²SCAN single point with electric field gradients, 2 runs (3 atoms, spin-polarised): 41 s (11,979 k-points) and 72 s (30,375 k-points) on 16 vCPUs (Intel Xeon).", "r²SCAN single point (3 atoms, 6,561 k-points, spin-polarised): 2.1 min on 4 vCPUs (Intel Xeon).", "Together these used 39 vCPU-minutes."]}}